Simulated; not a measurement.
{"formula": "Ag2SnSiS4", "space_group": "Pmn2_1", "property": "piezoelectric response", "method": {"name": "r²SCAN, from the Berry phases and stresses of strained cells, the Born charges and the vibrations at Γ, at 0 K", "program": "dft", "known_error": "In our tests of r²SCAN on three crystals like wurtzite, d₃₃ was 2 to 20% from the measured one, and a soft crystal's coefficients, or those whose electrons' and atoms' parts largely cancel, can be much further off."}, "notes": ["The coefficients are the independent ones of one domain, in Voigt's notation, with x along a and y in the plane of a and b. e is for a held strain, and d for a free crystal. Both change sign in the inverted crystal.", "The values leave out spin–orbit coupling.", "The remaining notes are on the crystal's structure and ground state.", "r²SCAN puts Cu's and Ag's filled d levels too high, so such a compound's gap is typically 0.6 to 1.1 eV too narrow, and can close."], "caution": "Some of these results are doubtful; see the notes after them.", "structure": {"cell": {"a": 9.064, "b": 6.502, "c": 6.184}, "sites": [["Ag", "4b", 0.2521, 0.2034, 0], ["Sn", "2a", 0, 0.2665, 0.4628], ["Si", "2a", 0, 0.6645, 1.0016], ["S", "2a", 0, 0.3521, 0.8879], ["S", "2a", 0, 0.6562, 0.3525], ["S", "4b", 0.1954, 0.8149, 0.9045]], "relaxed_in": "r²SCAN", "starting_structure": "a calculated one from the Alexandria database"}, "values": {"largest_longitudinal_e_C_per_m2": 0.45, "largest_longitudinal_d_pC_per_N": null, "largest_shear_d_pC_per_N": null, "size_of_hydrostatic_d_pC_per_N": 2.3, "largest_longitudinal_g_mV_m_per_N": null, "largest_thickness_coupling_k2_percent": 2.6, "largest_shear_thickness_coupling_k2_percent": null, "largest_clamped_film_e31f_C_per_m2": 0.51, "largest_harvesting_figure_GPa": 2.9, "e_C_per_m2": {"e15": 0.14, "e24": -0.22, "e31": 0.01, "e32": -0.14, "e33": 0.45}, "d_pC_per_N": null, "elastic_constants_GPa": {"C11": 120, "C12": 31.4, "C13": 33.7, "C22": 61.2, "C23": 22.8, "C33": 73.3, "C44": 4.6, "C55": 15.8, "C66": 10.8}}, "ground_state": {"method": "r²SCAN", "program": "dft", "energy_above_hull_meV_per_atom": 11, "magnetic_order": "none"}, "notes_on_the_results": {"notes": ["Strain coefficients, for a free crystal, as calculated but too unsure to count: d₁₅ = 9.0, d₂₄ = −47.8, d₃₁ = −0.9, d₃₂ = −4.8 and d₃₃ = 8.0 pC/N.", "The longitudinal e is largest in size along c, at +0.45 C/m². Of that, −0.70 comes from the electrons with the atoms held, and +1.15 from the atoms' shifts, to which the vibration at 143 cm⁻¹ (52% S, 19% Ag, 16% Si and 13% Sn, by kinetic energy) gives +0.83.", "A plate's most nearly longitudinal thickness vibration has a coupling k² of up to 2.6%, with the plate's normal along c. Along it, the static permittivity with the cell held is 11.7, and the stiffness against stretching is 73 GPa. A shear thickness vibration's k² is too unsure to count as a result, since a small error in the forces would change it by more than a quarter.", "In a film that its substrate holds in the plane, the transverse coefficient e₃₁,f, which is the charge on its faces for a stretch in the plane, is up to 0.51 C/m² in size, with the film's normal along (x, y, z) = (0.00, 0.96, 0.28). With that normal, e₃₁,f is +0.51 C/m² for a stretch along (x, y, z) = (0.00, −0.28, 0.96), against +0.15 for one across that. Of the +0.51, −0.55 comes from the electrons with the atoms held, and +1.06 from the atoms' shifts. The harvesting figure e₃₁,f²/ε is up to 2.9 GPa, with the normal along (x, y, z) = (0.00, 0.96, 0.28), where the film's relative permittivity is 10.0.", "The strain coefficients d are too unsure to count one by one, since together they would change by more than a quarter with C₁₁, C₂₂, … C₆₆ each 1 GPa stiffer and the vibrations stiffer by their likely error. Most of that change comes from the elastic constants. So stiffened, the largest longitudinal d would be 13.2 pC/N, a plate's largest voltage coefficient g would be 138 mV m/N and the largest shear coefficient would be 33.1 pC/N. The hydrostatic coefficient, which is the polarisation that an equal pressure on all sides gives, is less sensitive, and is 2.3 pC/N in size. For a field along the polar axis, in whichever sense gives the larger result, the least of the three principal strain coefficients is −4.8 pC/N.", "Those oversensitive figures came out as follows: the shear k² 11.1%, the largest longitudinal d 18.9 pC/N, a plate's largest g 191.3 mV m/N and the largest shear coefficient 47.8 pC/N."]}, "run_times": {"this_property": ["r²SCAN DFPT Γ-point phonons, permittivity and Born charges with their ground state (16 atoms, 54 k-points, 180-point k-mesh for the density and further k-points of its own for the field's response): 1.7 min on 16 vCPUs (AMD EPYC).", "r²SCAN single point with Berry-phase polarisation, 7 runs (16 atoms, 48 k-points): 14 to 36 s each on 4 vCPUs, summing to 2.2 min.", "Together these used 36 vCPU-minutes."]}}